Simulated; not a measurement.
{"formula": "BaO", "space_group": "Fm-3m", "property": "point defect", "of": {"defect": "Sr on Ba's site"}, "method": {"name": "r²SCAN supercell at one k-point, searched from several starting structures in PBEsol, corrected for its size, and set against HSE06's band edges", "program": "VASP 6.6.1, with our DFT code for the band edges and the permittivity, and pydefect 0.10.1 for the correction", "known_error": "This sort of defect wasn't checked systematically, but donors' levels deeper than 0.1 eV were 0.4 eV from measured ones on average, and anion vacancies' 0.6 eV; formation energies were 0.5 eV off for Schottky and Frenkel pairs, nearly all in halides, and a like calculation of neutral oxygen vacancies was 0.8 eV off."}, "notes": ["O₂ is taken as no richer than at 1000 K and 1 bar, and all else is at 0 K.", "An electron that might trap itself beside it wasn't sought. Only the nearest neighbours are listed, so longer bonds may be left out. HSE06 often makes so wide a gap too narrow, by a few tenths of an eV or, in the widest, by over 2 eV, so levels may lie further from one edge or both than is given, and one just inside the true gap may be missed. The edges' error also passes into the formation energies of charged states, and of those with a shallow or localised carrier.", "The remaining notes are on the crystal's structure and ground state.", "The gap in r²SCAN is typically 20 to 30% too narrow, by our tests."], "caution": "Some of these results are doubtful; see the notes after them.", "values": {"host_band_gap_eV": 3.32, "stable_charges": [0], "transition_levels": [], "formation_energy_with_fermi_level_at_valence_band_top_eV": {"0": 0.02}, "formation_energy_with_fermi_level_in_mid_gap_eV": 0.02, "growth_for_these_energies": {"favours_the_defect": "most", "chemical_potentials_from_elements_at_0_K_eV": {"Sr": -0.43, "Ba": 0.0}, "in_equilibrium_with": ["solid SrO from the Materials Project"]}}, "structure": {"cell": {"a": 5.544}, "sites": [["Ba", "4a", 0, 0, 0], ["O", "4b", 0.5, 0.5, 0.5]], "relaxed_in": "r²SCAN", "starting_structure": "a measured one from the Crystallography Open Database"}, "ground_state": {"method": "r²SCAN", "program": "our DFT code", "energy_above_hull_meV_per_atom": 0, "magnetic_order": "none"}, "notes_on_the_results": {"notes": ["Charges from +2 to −2 were calculated, in a supercell of 54 atoms whose images lie 11.8 Å apart. There, at one mean-value k-point, away from Γ, VASP relaxed 14 defect structures with PBEsol, and then, with r²SCAN, the best at each charge that the defect held. A relaxation stops, often at its first step in the second functional, once it is predicted to gain under 4 meV more in the first or 8 meV in the second, and that gain is counted. One that runs out of steps may have up to 50 meV left. The size correction (after Kumagai and Oba) uses a static permittivity of 59.", "Aligned by the mean electrostatic potential, HSE06's valence-band top lies 0.71 eV below r²SCAN's, and its conduction-band bottom 0.29 eV above r²SCAN's, whose gap is 2.32 eV with the supercell's settings. Unless it is said below, a deep level stays put while those edges move, so its depth changes by that edge's shift.", "At a charge of 0, it has 6 O at 2.67 Å, where Ba had 6 O at 2.77 Å. At a charge of +1 the defect has the localised hole. 78% of its orbital is on one O. The O's bond to Sr, of 2.66 Å, lengthens by 0.23 Å, and its 5 bonds to Ba, of 2.75 to 2.88 Å, lengthen by between 0.13 and 0.20 Å.", "At a charge of +2 it or the atoms near it can rearrange, but the best such structure that was found misses being stable by 0.17 eV where it comes nearest: it has 6 O at 2.43 to 2.74 Å, where Ba had 6 O at 2.77 Å, and lies 0.4 Å off the site, and 2 O atoms have moved 1.2 Å towards the defect's site.", "These further numbers aren't settled. The distortion that traps the hole costs 1.44 eV, so that its light would peak at 1.86 eV.", "A hole traps itself beside it by 0.02 eV, and in the perfect crystal by 0.15 eV, so the defect hardly binds it, and the energy and levels at a charge of +1 aren't counted.", "These numbers aren't settled, and are only for information. With the Fermi level at the valence-band top, the formation energy came out at 0.17 eV at a charge of +2 and 0.00 eV at +1. A localised carrier's energy is from an orbital of the distorted cell without it, and moves with its band edge from r²SCAN to HSE06. Counted from the valence-band top, the runs put the level (+1/0) at 0.02 eV."]}, "run_times": {"this_property": ["Our DFT code, r²SCAN single point (2 atoms, 6×6×6 k-mesh): 3 s on 4 vCPUs (Intel Xeon).", "Our DFT code, HSE06 single point (2 atoms, 6×6×6 k-mesh): 3 s on 16 vCPUs (AMD EPYC).", "Our DFT code, r²SCAN single point with band energies (2 atoms, 432 k-points, bands at 4 k-points): 3 s on 4 vCPUs (Intel Xeon).", "Our DFT code, r²SCAN DFPT Γ-point phonons, permittivity and Born charges with their ground state (2 atoms, 7×7×7 k-mesh, further k-points of its own for the field's response): 7 s on 4 vCPUs (Intel Xeon).", "pydefect, finite-size charge corrections, 17 runs: 1 to 3 s each on 4 vCPUs (AMD EPYC), summing to 30 s.", "Its runs, timed or not, include those on the perfect crystal, and any on an element, but not those behind its hull of competing phases."]}}